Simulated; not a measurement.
{"film": "amorphous In–Ga–Zn oxide (In:Ga:Zn = 4:2:3)", "defect": "an added H₂ molecule", "series": "H₂ molecules in amorphous In–Ga–Zn oxide (In:Ga:Zn = 4:2:3), from site to site", "method": "Plane-wave PAW DFT in our DFT code, at the one k-point (¼, ¼, ¼) and at the film's own fixed lattice. r²SCAN found the structures, with the middle of a smooth cutoff at 330 eV in the searches and then at 540 eV. HSE06, DD-PBE0 and HISS are single points at those structures, at 510 eV. DD-PBE0 has 1/ε∞ = 0.267 of exact exchange, by the film's calculated ε∞, and HISS is a double range-separated hybrid. An even number of electrons was relaxed without spin, and then tested for a lower magnetic state in r²SCAN, but in the hybrids only at saddles with a narrow gap. \"HSE06, relaxed\" is no single point, but has each structure converged again in HSE06. At each charge DFT relaxed starting structures about the site, and for a full shell that stayed there a learned potential proposed more. The lowest form at the site was taken, which needn't be the lowest in the cell. Where hops were searched, it then settled, step by step, into any lower minimum that it reaches with its electrons kept, either over less than 0.2 eV or, if that minimum is no hop away, by a way no higher than its lowest hop. Values are for the settled form unless they say otherwise. Only intact H₂ was searched, and a split pair may lie lower. Its turning is treated as a harmonic vibration, which is crude in a wide void. A formation energy has the Fermi level at the conduction edge, counts O from ½O₂ and H from ½H₂ at rest, and has Kumagai and Oba's correction for a charge's images. A level (q/q′) is the Fermi level at which those charges tie. Levels are counted from the same method's conduction edge in the perfect cell, with its atoms at rest, so a negative one is in the gap and a positive one in the band. That edge is at Γ, from a 2×2×2 mesh. Electrons that spread over more than a quarter of the atoms are the band's, and give no value. Atoms' shares and charges, lengths and harmonic wavenumbers are r²SCAN's. A free energy adds the ideal gas and three modes for each atom that comes or goes, and no other change in the film's vibrations or edges. To see whether the glass itself had relaxed, each full shell's form was undone, with any missing O put back in the best of up to 25 holes. A form one hop away wasn't, and may include such a gain. It's the end of one of the lowest few hops, and others may end lower. In, Ga and Zn count as bonded to O within 2.65, 2.35 and 2.5 Å, and to H within 2.45, 2.2 and 2.25. A bond to O is broken or made if it passes that by 0.15 Å on both sides. Coordinates are in Å from the O, the vacant site, the H or the middle of two H.", "film's_making": "The film is modelled by 6 cubic, periodic and stoichiometric cells of 168 atoms, with no surface and no hydrogen of their own. A learned potential cooled each from a melt, at 10 K/ps from 1,900 to 700 K, at no pressure. 2 more of this film's cells were dropped for beginning to crystallise. r²SCAN relaxed the cells to zero pressure, though a cube keeps a shear stress of about 1 GPa, and aged them: it put a vacancy (neutral, and +2) or a proton at each O, or a hydride beside each metal atom, relaxed, undid that and relaxed again, and kept any form that was over 0.04 eV lower with no O–O or metal–metal bond. A wider search can still find lower ones. A sputtered or ALD film isn't made so, and its structure may differ.", "known_errors": "At 34 sites r²SCAN's search was repeated with twice the effort and another seed. Of their 60 forms, 49 kept their energy within 0.05 eV. Seven came out lower, by up to 0.4 eV (about 30% of r²SCAN's gap), and four higher, by up to 0.75. Forms in five compositions were relaxed again in cells eight times as large, in r²SCAN at the lower cutoff and with no new search. Some bare vacancies then gave their electrons to the band, and fell by 0.4 to 1.5 eV (30% of r²SCAN's gap or more), so the small cell can hold forms that a film wouldn't. They were all three neutral ones whose filled level lay within 0.3 eV of the conduction edge, three of 13 from there to 0.7, and seven of nine at +1 within 0.6, but none of 13 deeper forms. With electrons kept at the defect, 39 levels moved by 0.05 eV (root mean square; 4% of that gap), and 81 formation energies by 0.06, but 20 others, in which more than five atoms move over 0.5 Å, by 0.18 (15%). At the same structures, 16 r²SCAN levels differed in VASP by 0.04 eV, and 40 formation energies by 0.07 (root mean squares; 3 and 5% of the gap). From each method's conduction edge, 29 levels lay on average 0.57 eV higher in r²SCAN than in the RPA with G₀W₀'s edge, and 0.40 higher in HSE06 (19 and 14% of G₀W₀'s gap). DD-PBE0's and HISS's differed from the RPA's by 2 and 5% of it (root mean squares), though their gaps are 17% wider.", "lab_check": "We found no measured energy of H₂ in such a film, so that is unchecked. In crystalline ZnO, r²SCAN's harmonic H–H stretch was 1.4% under the one that measured lines imply.", "cell": {"atoms": "In32 Ga16 Zn24 O96", "side_Å": 13.03, "film's_density_g/cm³": 6.04}, "site": "cell 6, site 145, an O that was chosen beside its cell's widest void", "cell's_gap_eV": {"r²SCAN": 1.01, "HSE06": 2.14, "DD-PBE0": 3.0, "HISS": 3.04, "HSE06, relaxed": 2.21}, "charges": [{"charge": "0", "starting_structures": "33, of which 2 went to another place or bonding", "hydrogen_is": "H₂", "hydrogen": [{"nearest_O_Å": 2.622, "other_H_Å": 0.749, "Bader_charge_e": -0.05}, {"nearest_O_Å": 2.396, "other_H_Å": 0.749, "Bader_charge_e": 0.04}], "from_the_chosen_site_Å": 2.59, "film's_change": {"furthest_move": "O by 0.42 Å", "bonds_made": "1 Ga–O"}, "atoms_within_3.5_Å_xyz": "H 0.15 -0.34 0.07; H -0.15 0.34 -0.07; O -2.69 -0.24 -0.03; In 0.77 -0.08 -2.64; O 2.13 0.10 1.73; O -0.75 2.55 -0.76; O 2.13 1.07 -1.42; Zn 2.30 1.53 0.48; Ga -2.25 0.15 1.70; O -0.46 -1.66 -2.27; O -1.11 1.48 2.23; O 0.72 -2.59 1.80; In -2.32 -1.87 -1.32; Ga 2.33 -1.76 1.45", "H's_wavenumbers_cm⁻¹": [4276, 559, 476, 395, 307, 219], "formation_energy_eV": {"r²SCAN": 0.11, "HSE06": 0.24, "DD-PBE0": 0.22, "HISS": 0.17, "HSE06, relaxed": 0.26}, "to_add_for_a_free_energy_eV": {"for its H, against 0.05 bar of H₂": {"100 °C": 0.58, "250 °C": 0.78, "400 °C": 0.98}}}], "note_on_the_runs": "A run of rough relaxations has up to four, with the time of all and the steps of the longest.", "run_times": ["rough r²SCAN relaxations of a search, in our DFT code, 11 runs (168 to 170 atoms): 51 to 869 s each on 8 vCPUs (AMD EPYC).", "relaxations with a learned potential, and not DFT (170 atoms): 8 s on one shared H100.", "r²SCAN relaxation and single point, in our DFT code, 3 runs (168 to 170 atoms): 199 to 286 s each on 8 vCPUs (AMD EPYC).", "single points in HSE06, DD-PBE0, HISS, with the search for lower states, in our DFT code, 2 runs (168 to 170 atoms): 37 to 53 s each on one H200.", "HSE06 relaxation and single point, in our DFT code (170 atoms): 27 s on one H200.", "r²SCAN force constants by finite differences, in our DFT code (170 atoms): 464 s on 8 vCPUs (AMD EPYC).", "the molecule H₂ in each method, in our DFT code (2 atoms): 179 s on 8 vCPUs (AMD EPYC).", "HSE06 relaxation and single point, in our DFT code (168 atoms): 25 s on one H100.", "single points in r²SCAN, HSE06, DD-PBE0, HISS, with the search for lower states, in our DFT code (168 atoms): 136 s on one H200.", "single points in HSE06, with the search for lower states, in our DFT code (168 atoms): 36 s on one H200."]}